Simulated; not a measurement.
{"formula": "Bi4V2O11", "space_group": "C2", "property": "band gap", "method": {"name": "HSE06, without phonons or spin–orbit coupling, but for the values that name the coupling", "program": "dft", "known_error": "In our tests on 25 oxides of early transition metals to which it gave 2 to 4 eV, HSE06 missed the measured gap, mostly an edge of absorption, by 0.4 eV on average, and was usually too wide."}, "notes": ["The change that spin–orbit coupling makes to the gap is from HSE06 made self-consistent with it.", "Coordinates of k are in the reciprocal axes of the conventional cell."], "caution": "The crystal's structure or ground state is in some doubt; see the notes after the results.", "values": {"band_gap_eV": 2.7, "gap_type": "indirect", "valence_top_at": "Γ", "conduction_bottom_at": "zone-boundary point k = (1, 0, −0.5)", "least_direct_gap_eV": 2.74, "least_direct_gap_at": "Γ", "band_gap_with_spin_orbit_eV": 2.73, "least_direct_gap_with_spin_orbit_eV": 2.78}, "structure": {"cell": {"a": 15.273, "b": 5.555, "c": 11.066, "beta": 90.24}, "sites": [["Bi", "4c", 0.1644, 0, 0.2597], ["Bi", "4c", 0.163, 0.5507, 0.5011], ["Bi", "4c", 0.1675, 0.5872, 0.9893], ["Bi", "4c", 0.1767, 0.0032, 0.7467], ["V", "2a", 0, 0.0439, 0], ["V", "2b", 0, 0.0742, 0.5], ["V", "4c", 0.0067, 0.514, 0.2226], ["O", "4c", 0.0087, 0.2366, 0.3708], ["O", "4c", 0.0221, 0.2429, 0.1213], ["O", "4c", 0.0268, 0.7195, 0.1131], ["O", "4c", 0.0863, 0.6207, 0.3171], ["O", "4c", 0.0969, 0.9175, 0.5192], ["O", "4c", 0.0985, 0.5746, 0.7418], ["O", "4c", 0.1083, 0.9646, 0.9603], ["O", "4c", 0.2412, 0.2724, 0.1312], ["O", "4c", 0.2438, 0.263, 0.3742], ["O", "4c", 0.2402, 0.7685, 0.1317], ["O", "4c", 0.2466, 0.7624, 0.3769]], "relaxed_in": "r²SCAN", "starting_structure": "a calculated one from the Alexandria database"}, "ground_state": {"method": "r²SCAN", "program": "dft", "energy_above_hull_meV_per_atom": 33, "band_gap_eV": 1.82, "band_gap_with_spin_orbit_eV": 1.84, "magnetic_order": "none"}, "notes_on_the_results": {"notes": ["The remaining notes are on the crystal's structure and ground state.", "Such an estimate is often off by about 10 meV per atom. The estimate rests on a structure that a learned potential relaxed, and DFT didn't.", "Another structure of this formula, one from the Materials Project in space group P2_1/c, lies 27 meV per atom below the crystal."]}, "run_times": {"this_property": ["HSE06 single point with band energies, 2 runs (34 atoms): 34 s (12 k-points, bands at 2 k-points) and 52 s (24 k-points, bands at 4 k-points) on 16 vCPUs (AMD EPYC).", "HSE06+SOC single point with band energies (34 atoms, 12 k-points, bands at 2 k-points): 3.6 min on 32 vCPUs (AMD EPYC).", "Together these used 2.3 vCPU-hours."]}}